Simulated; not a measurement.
{"formula": "Cu2GeTe2Se", "space_group": "Imm2", "property": "electric field gradients and quadrupole couplings", "method": {"name": "r²SCAN+rVV10", "program": "dft", "known_error": "In our tests on 74 crystals, 83 quadrupole couplings of various elements lay typically 10% from the measured ones, and within 25% four times in five, though small ones can be far off."}, "notes": ["The gradients are for atoms at rest. Vzz is the tensor's principal value of largest size. A coupling is the size of eQVzz/h, for the isotope's tabulated quadrupole moment Q (Stone, IAEA, INDC(NDS)-0833, 2021).", "Spin–orbit coupling is left out, which can move the gradients at and beside Te. In our tests it moved some heavy elements' by next to nothing, and Bi's in Bi₂Se₃ by over half.", "The remaining notes are on the crystal's structure and ground state.", "r²SCAN+rVV10 puts Cu's and Ag's filled d levels too high, so such a compound's gap is typically 0.6 to 1.1 eV too narrow, and can close."], "caution": "Some of these results are doubtful; see the notes after them.", "values": {"sites": {"Cu": {"Vzz_1e21_V_per_m2": -1.17, "asymmetry": 0.02, "Vzz_axis": "at 17° to its shortest bond (to Se)", "isotope": "63Cu", "quadrupole_coupling_size_MHz": 6.25, "highest_NQR_line_MHz": 3.13}, "Ge": {"Vzz_1e21_V_per_m2": 6.47, "asymmetry": 0.91, "isotope": "73Ge", "quadrupole_coupling_size_MHz": 30.7, "highest_NQR_line_MHz": 4.75}, "Te": {"Vzz_1e21_V_per_m2": 43.6, "asymmetry": 0.03}, "Se": {"Vzz_1e21_V_per_m2": 27.5, "asymmetry": 0.74}}}, "structure": {"cell": {"a": 4.221, "b": 12.36, "c": 5.664}, "sites": [["Cu", "4d", 0, 0.3411, 0], ["Ge", "2a", 0, 0, 0.013], ["Te", "4d", 0, 0.1711, 0.7449], ["Se", "2b", 0, 0.5, 0.7599]], "relaxed_in": "r²SCAN+rVV10", "starting_structure": "a calculated one from the Open Quantum Materials Database"}, "ground_state": {"method": "r²SCAN+rVV10", "program": "dft", "energy_above_hull_meV_per_atom": 30, "magnetic_order": "none"}, "notes_on_the_results": {"notes": ["Among the atoms of Cu, Vzz lies along 2 different directions.", "By Löwdin's projections, Cu's d orbitals hold 9.79 electrons, and dxy + dx²−y² − (dxz + dyz)/2 − dz² is −0.02, with z along the axis of Vzz. These counts move charge from anions to cations, so they compare only between sites with like neighbours, and to about 0.03 electron. A positive imbalance makes Vzz more positive, but uneven p orbitals, which aren't counted, often outweigh it.", "At Ge, Te and Se, a coarser mesh of k-points may change the gradient by up to a quarter, or by 0.04 × 10²¹ V/m² where it is small.", "Where the asymmetry is near 1, Vzz's sign and axis say little."]}, "run_times": {"this_property": ["r²SCAN+rVV10 single point with electric field gradients, 2 runs (6 atoms): 21 s (1,296 k-points) and 34 s (2,880 k-points) on 16 vCPUs (AMD EPYC).", "r²SCAN+rVV10 single point (6 atoms, 576 k-points): 41 s on 4 vCPUs (AMD EPYC).", "Together these used 17 vCPU-minutes."]}}